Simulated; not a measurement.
{"formula": "Tl3Sr2PaTe6", "space_group": "C2/m", "property": "Bader charges", "method": {"name": "r²SCAN+rVV10, with Bader's analysis of the density", "program": "our DFT code", "known_error": "In our tests on over 100 crystals, our DFT code's and VASP's mean charges of an element differed by 0.01 e in the median, and by about 0.3 e at most, in perchlorates, where our DFT code's match a calculation with all the electrons."}, "notes": ["A Bader charge is not an oxidation state: in a salt it's usually smaller, and in an alloy it also counts how the atoms share the space.", "Our own script averages the atoms' charges, and gives any maximum of the density on a bond between two like atoms of a non-metal or metalloid to those atoms.", "The values leave out spin–orbit coupling.", "The remaining notes are on the crystal's structure and ground state.", "Few compounds of Pa have been made, so a missing competing phase is likelier than usual.", "Without spin–orbit coupling, a narrow gap in r²SCAN+rVV10 of a compound of Sb, Te, Hg or Tl can be too wide as well as too narrow.", "With spin–orbit coupling a gap in r²SCAN+rVV10 is usually too narrow, so it needn't be nearer the real one than the gap without."], "structure": {"cell": {"a": 8.018, "b": 13.79, "c": 8.397, "beta": 108.25}, "sites": [["Tl", "2a", 0, 0, 0], ["Tl", "4g", 0, 0.3286, 0], ["Sr", "4h", 0, 0.1652, 0.5], ["Pa", "2d", 0, 0.5, 0.5], ["Te", "4i", 0.2724, 0, 0.7301], ["Te", "8j", 0.2264, 0.3472, 0.7214]], "relaxed_in": "r²SCAN+rVV10", "starting_structure": "a calculated one from the Alexandria database"}, "values": {"mean_charges_e": {"Tl": 0.49, "Sr": 1.47, "Pa": 1.91, "Te": -1.05}, "mean_basin_volumes_Å3": {"Tl": 33.0, "Sr": 20.6, "Pa": 22.5, "Te": 46.4}}, "ground_state": {"method": "r²SCAN+rVV10", "program": "our DFT code", "energy_above_hull_meV_per_atom": 0, "magnetic_order": "none"}, "run_times": {"this_property": ["Our DFT code, r²SCAN+rVV10 single point with Bader charges (12 atoms, 100 k-points): 24 s on 16 vCPUs (Intel Xeon)."]}}